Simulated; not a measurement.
{"formula": "DyCuGe", "space_group": "P6_3mc", "property": "relaxed structure and ground state", "method": {"name": "MS2", "program": "VASP 6.6.1", "in_general": "The crystal is relaxed with density functional theory in VASP, a plane-wave PAW code, using MS2, a meta-GGA functional, with spin. DFT starts from a learned potential's guess (PET-MAD or PET-OMat) where that lies near the starting structure, and from the starting structure too where the guess goes far. A few collinear magnetic orders are tried wherever a moment survives, and the relaxation keeps the starting symmetry unless such an order lowers it. All this is at 0 K, for perfectly ordered crystals, without zero-point energy, spin–orbit coupling, a Hubbard U or long-range dispersion forces. VASP gives the energies, forces and stresses, and our own optimiser moves the atoms and the cell, with the stress corrected for the finite cutoff. In our tests, runs on one structure settled in states up to 0.17 eV per atom apart, and volumes were up to 8% too small.", "caveats": ["Holding 4f in the core can leave false steps in formation energy against La and Lu, which keep it in the valence. We haven't measured them in MS2. A frozen 4f shell overstates the lanthanides' contraction. In our r²SCAN tests against measured cells, insulators' volumes were typically 2% too large with Pr or Nd and 1 to 2% too small with Dy to Tm, against 0.5% too large with Y, La or Lu.", "Our PAW files hold the 4f electrons of Dy in the core, as those of a trivalent ion, so its 4f moments and levels are left out unless a method treats that shell by name."]}, "notes": ["Dy is calculated as trivalent, with its 4f electrons held in the core, so their moment and levels are left out.", "Holding 4f in the core can leave false steps in formation energy against La and Lu, which keep it in the valence. We haven't measured them in MS2. A frozen 4f shell overstates the lanthanides' contraction. In our r²SCAN tests against measured cells, insulators' volumes were typically 2% too large with Pr or Nd and 1 to 2% too small with Dy to Tm, against 0.5% too large with Y, La or Lu."], "values": {"volume_Å3_per_atom": 18.09, "density_g_per_cm3": 9.14, "formation_energy_eV_per_atom": -0.718, "band_gap_eV": 0.0, "magnetic_order_without_4f_moments": "none"}, "structure": {"cell": {"a": 4.208, "c": 7.078}, "sites": [["Dy", "2a", 0, 0, 0], ["Cu", "2b", "1/3", "2/3", 0.2142], ["Ge", "2b", "1/3", "2/3", 0.7756]], "relaxed_in": "MS2", "starting_structure": "a calculated one from the Materials Project", "before_relaxation": {"space_group": "P6_3mc", "cell": {"a": 4.232, "c": 7.203}, "sites": [["Dy", "2a", 0, 0, 0], ["Cu", "2b", "1/3", "2/3", 0.2139], ["Ge", "2b", "1/3", "2/3", 0.7758]]}}, "notes_on_the_results": {"notes": ["Relaxed DyCuGe: space group P6_3mc, 6 atoms in the primitive cell, 18.09 Å³ per atom, 9.14 g/cm³", "Neighbours: Dy has 6 Cu (3 at 2.86 and 3 at 3.16 Å), 6 Ge (3 at 2.90 and 3 at 3.12 Å) and 2 Dy at 3.54 Å. Cu has 4 Ge (3 at 2.47 and 1 at 3.10 Å) and 6 Dy (3 at 2.86 and 3 at 3.16 Å). Ge has 4 Cu (3 at 2.47 and 1 at 3.10 Å) and 6 Dy (3 at 2.90 and 3 at 3.12 Å).", "Formation energy: −0.718 eV per atom, from hcp Dy (space group P6_3/mmc), fcc Cu (space group Fm-3m) and Ge (space group Fd-3m).", "Magnetism: no moments. No lower state came from starting with parallel spins. Dy's 4f moment is left out, since its 4f electrons are held in the core.", "Band gap (MS2): none, so it is a metal. Its electrons could fill whole bands, but these overlap the next by at least 1.07 eV. The density of states at the Fermi level, averaged over about 0.1 eV, is 0.14 per eV per atom."]}, "run_times": {"this_calculation": ["The learned potential PET-OMat, first guess at the structure, which DFT may not use (6 atoms): 9 s on 4 vCPUs (Intel Xeon).", "VASP, MS2 single point, 4 runs (6 atoms): from 2.2 min (320 k-points, light settings) to 5.5 min (320 k-points, spin-polarised, light settings) on 4 vCPUs (AMD EPYC), summing to 16 min.", "The learned potential PET-OMat, finite-difference Hessian to precondition DFT's relaxation (6 atoms): 9 s on 4 vCPUs (Intel Xeon).", "VASP, MS2 relaxation (6 atoms, 196 k-points, 3 steps): 3.8 min on 16 vCPUs (AMD EPYC).", "VASP, MS2 single point with band energies (6 atoms, 600 k-points, bands at 125 k-points): 2.9 min on 16 vCPUs (Intel Xeon).", "Together these used 2.8 vCPU-hours."]}}